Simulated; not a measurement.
{"formula": "MoMn5", "space_group": "F-43m", "property": "orbital make-up of the electronic states", "method": {"name": "r²SCAN, with Löwdin's projections of the states", "program": "our DFT code", "known_error": "In our tests on 61 crystals, our DFT code and VASP agreed within 0.05 eV on a centre and 1 point on a share nine times in ten, but another choice of orbitals often changes a share by 10 to 60% of itself, and typically moves a centre by 0.1 eV, or by 0.3 for an early metal's d and 0.7 for a metal's p."}, "notes": ["Our DFT code projects the states on free atoms' orbitals, made orthogonal by Löwdin's method, and our own script averages over energy, so counts and shares are approximate.", "A shell's centre is the mean energy of the middle 80% of its filled states, over all its element's atoms, and its marks are the means around their 10% and 90% points. Its count includes its share of the bonds, so a formally empty shell has one too.", "Energies are from the Fermi level, and states are counted down to −12 eV, or −17 for Mo 4d. A shell may have gaps between its marks, so its centre is a mean and needn't be a level. Weight in a distant band can pull a mark far out, and the centre too.", "Densities of states are of both spins, and are converged to about 5%, except beside narrow peaks and in dips. Those at the Fermi level are averaged over about 0.1 eV, so beside a steep edge they take in its tail.", "The rest of the states lies in shells that aren't named, such as most elements' outer s, or in no orbital, as between the atoms. Most metals' empty p shells aren't projected on, so their neighbours' counts and shares take in part of that weight.", "The remaining notes are on the crystal's structure and ground state.", "r²SCAN can give a metal moments that are too large, or that the real one lacks, and can choose the wrong order.", "r²SCAN's large moments on Mn made several metals' volumes over 5% too large in our tests."], "caution": "The crystal's structure or ground state is in some doubt; see the notes after the results.", "values": {"filled_shells": {"Mo 4d": {"electrons_per_atom": 5.5, "centre_eV": -2.41, "lower_mark_eV": -4.6, "upper_mark_eV": -0.8}, "Mn 3d": {"electrons_per_atom": 5.8, "centre_eV": -2.55, "lower_mark_eV": -4.4, "upper_mark_eV": -0.8}}, "states_at_the_fermi_level_per_eV_per_atom": 0.75, "mean_states_per_eV_per_atom_in_ranges_from_the_fermi_level": {"−1.5 to 0 eV": 1.07, "−0.3 to 0 eV": 0.68, "0 to 0.3 eV": 0.83, "0 to 1.5 eV": 1.06}, "shares_at_the_fermi_level_percent": {"Mn 3d": 72, "Mo 4d": 16, "the rest": 12}, "states_at_the_fermi_level_per_eV_per_atom_of_its_element": {"Mo 4d": 0.72, "Mn 3d": 0.65}}, "structure": {"cell": {"a": 6.781}, "sites": [["Mo", "4a", 0, 0, 0], ["Mn", "4c", 0.25, 0.25, 0.25], ["Mn", "16e", 0.6232, 0.6232, 0.6232]], "relaxed_in": "r²SCAN", "starting_structure": "a calculated one from the Alexandria database"}, "ground_state": {"method": "r²SCAN", "program": "our DFT code", "energy_above_hull_meV_per_atom": 145, "magnetic_order": "antiferromagnetic"}, "notes_on_the_results": {"notes": ["Within 1.5 eV of the Fermi level the density of states, per eV and atom and averaged over about 0.1 eV, is highest (1.88) at the lower end of that range. Within 1.5 eV of the Fermi level it is lowest (0.47) at −0.50 eV.", "The remaining notes are on the crystal's structure and ground state.", "In its magnetic order, a distortion strains the crystal by up to 1.2% and shifts atoms by up to 0.04 Å, which is averaged out in the structure that is given."]}, "run_times": {"this_property": ["Our DFT code, r²SCAN single point with density of states (12 atoms, 384 k-points, 1,960-point k-mesh for the density of states, spin-polarised): 86 s on 16 vCPUs (AMD EPYC)."]}}